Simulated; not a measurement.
{"formula": "Sr6Co3ScO12", "space_group": "P1", "property": "relaxed structure and formation energy", "method": {"name": "r²SCAN+U (U = 2.3 eV on Co)", "program": "dft", "known_error": "On oxides and halides with a U in our tests, it missed measured formation enthalpies by 0.03 eV per atom and volumes by 1% on average. Its competing phases and elements may have used any of our builds. Put on one zero, their energies agreed within 0.13 meV per atom in nine of ten, but about one magnetic run in fifty ended in another state."}, "notes": ["A learned potential took the relaxation's first steps, and DFT finished it. No distortion of lower symmetry was looked for, except any that an order of spins or orbitals brings, so the crystal may be unstable against one.", "The hull is built from a list of measured and predicted phases of these elements, in the same method. Most of those were relaxed by a learned potential and then loosely by DFT, which in a few left the potential's cell as it was.", "The energies of the metals with a U, and of O₂, F₂ and Cl₂, each have a shift that is fitted to measured formation enthalpies.", "A label such as Sr1 counts that element's sites, in the structure's order.", "Our list of phases has no other structure of this formula, so none was compared.", "Its gap is called direct or indirect in the zone of the magnetic cell, which is twice as large as the crystal's primitive cell and folds its bands.", "In our tests on oxides, the gap in r²SCAN with a U missed measured ones by 0.5 eV on average, and was about as often too wide as too narrow.", "r²SCAN+U can choose the wrong magnetic order, or give one to a crystal that really has none.", "With a U, an order of the d orbitals can distort a crystal far more than it really does."], "caution": "Some of these results are doubtful; see the notes after them.", "values": {"formation_energy_eV_per_atom": -2.612, "energy_above_hull_meV_per_atom": 1, "band_gap_eV": 1.68, "gap_is_direct": true, "least_direct_gap_eV": 1.68, "density_g_per_cm3": 5.52, "volume_Å3_per_atom": 12.85, "magnetic_order": "antiferromagnetic", "kind_of_order_is_decided_in_this_method": false, "net_moment_μB_per_formula_unit": 0.0, "dimensions_of_bonding": 3, "is_polar": false, "nearest_neighbours_Å": {"Co–O": 1.92, "Sc–O": 2.11, "Sr–O": 2.48}, "neighbours": {"Sr1, Sr2, Sr3, Sr4, Sr5 and Sr6": "8 O at 2.48 to 2.70 Å", "Co1 and Co2": "6 O at 1.92 to 1.96 Å [CoO₆ octahedron, angles 84 to 96°]", "Co3": "6 O at 2.03 to 2.14 Å [distorted CoO₆ trigonal prism]", "Sc": "6 O (1 at 2.11, 4 at 2.12 and 1 at 2.13 Å) [ScO₆ trigonal prism]", "O1, O2, O4, O9, O11 and O12": "2 Co at 1.92 to 2.14 Å (82 to 84° apart) and 4 Sr at 2.48 to 2.69 Å", "O3, O5, O6, O7, O8 and O10": "1 Co at 1.96 Å, 1 Sc at 2.11 to 2.13 Å (Co–O–Sc 82°) and 4 Sr at 2.49 to 2.70 Å"}, "shortest_distances_of_other_pairs_Å": {"Co–Co": 2.66, "Co–Sc": 2.68, "Sr–Co": 3.13, "Sr–Sr": 3.49, "Sr–Sc": 3.52}, "lowest_mixture_of_other_formulas": [{"formula": "Sr3Co2O6", "space_group": "R-3c", "share_of_atoms": 0.5, "formation_energy_eV_per_atom": -2.286, "structure_is_from": "the Materials Project"}, {"formula": "Sr3CoScO6", "space_group": "R-3c", "share_of_atoms": 0.5, "formation_energy_eV_per_atom": -2.94, "structure_is_by_analogy": true}], "energy_above_that_mixture_meV_per_atom": 1}, "structure": {"cell": {"a": 6.563, "b": 6.576, "c": 6.587, "alpha": 93.36, "beta": 93.43, "gamma": 93.48}, "sites": [["Sr", "1a", 0, 0, 0], ["Sr", "1a", 0.1294, 0.8692, 0.5035], ["Sr", "1a", 0.3663, 0.3647, 0.266], ["Sr", "1a", 0.4982, 0.2353, 0.7648], ["Sr", "1a", 0.6316, 0.7346, 0.6346], ["Sr", "1a", 0.8701, 0.4957, 0.1319], ["Co", "1a", 0.2476, 0.6141, 0.8838], ["Co", "1a", 0.752, 0.1164, 0.3846], ["Co", "1a", 0.9969, 0.3717, 0.6306], ["Sc", "1a", 0.4996, 0.8657, 0.134], ["O", "1a", 0.0316, 0.2066, 0.3488], ["O", "1a", 0.1568, 0.3349, 0.9172], ["O", "1a", 0.2143, 0.7084, 0.1668], ["O", "1a", 0.2752, 0.5183, 0.6035], ["O", "1a", 0.3427, 0.8975, 0.8473], ["O", "1a", 0.4678, 0.0234, 0.4205], ["O", "1a", 0.5319, 0.5798, 0.9759], ["O", "1a", 0.6564, 0.1519, 0.1018], ["O", "1a", 0.7224, 0.3972, 0.4798], ["O", "1a", 0.7849, 0.8328, 0.2919], ["O", "1a", 0.8452, 0.0866, 0.6641], ["O", "1a", 0.9672, 0.6483, 0.7919]], "relaxed_in": "r²SCAN+U (U = 2.3 eV on Co)", "before_relaxation": {"source": "a guess, made by putting other elements into another crystal's structure, and relaxing or resizing it with learned potentials", "space_group": "R32", "cell": {"a": 9.566, "c": 10.673}, "sites": [["Sr", "9d", 0.6339, 0, 0], ["Sr", "9e", 0.371, 0, 0.5], ["Co", "3a", 0, 0, 0], ["Co", "6c", 0, 0, 0.2495], ["Sc", "3b", 0, 0, 0.5], ["O", "18f", 0.021, 0.1699, 0.6372], ["O", "18f", 0.021, 0.8573, 0.1343]]}}, "notes_on_the_results": {"notes": ["The crystal's structure is within 0.1 Å of space group R32.", "The crystal's relaxation began in space group R32 with 22 atoms in the primitive cell, and didn't keep that symmetry.", "Through their 8 O, Sr1, Sr3 and Sr5 each share faces with 4 Sr and 2 Co, edges with 4 Sr, 1 Co and 2 Sc, and corners with 4 Sr and 4 Co. Through their 8 O, Sr2, Sr4 and Sr6 each share faces with 4 Sr and 2 Co, edges with 4 Sr, 2 Co and 1 Sc, and corners with 4 Sr, 2 Co and 2 Sc. Through their 6 O, Co1 and Co2 each share faces with 6 Sr, 1 Co and 1 Sc, and corners with 6 Sr. Through its 6 O, Co3 shares faces with 2 Co, edges with 9 Sr, and corners with 6 Sr. Through its 6 O, Sc shares faces with 2 Co, edges with 9 Sr, and corners with 6 Sr.", "The formation energy is relative to fcc Sr (ferromagnetic in r²SCAN, unlike the real metal; the moments lower that metal by about 8 meV per Sr atom), Co's fitted energy, hcp Sc (ferromagnetic in r²SCAN, unlike the real metal; the moments lower that metal by about 40 meV per Sc atom) and O₂'s fitted energy.", "Occupations of the d shells' natural orbitals, out of 1 for each spin, with U = 2.3 eV on Co: Co3, majority 1.00 × 5 and minority 0.99, 0.38, 0.37, 0.12, 0.11; Co2, majority 0.99 × 2, 0.98, 0.36, 0.35 and minority 0.99 × 3, 0.34 × 2; Co1, majority 0.99 × 2, 0.98, 0.36, 0.35 and minority 0.99 × 3, 0.34 × 2.", "The electrons with a U may settle in several states, and this is the lowest that a search found in this cell. The orbitals with a U have less symmetry than the starting structure, and the atoms were free to follow."]}, "run_times": {"relaxation_and_ground_state": ["The learned potential PET-OMat, first guess at the structure, which DFT may not use (22 atoms): 19 s on 4 vCPUs (AMD EPYC).", "r²SCAN+U single point, 7 runs (22 atoms): from 26 s (36 k-points, light settings) to 5.1 min (54 k-points, spin-polarised) on 4 vCPUs (AMD EPYC), summing to 14 min.", "r²SCAN+U single point, 25 runs (spin-polarised): from 17 s (22 atoms, 36 k-points, light settings) to 2.1 min (44 atoms, 45 k-points, light settings) on 16 vCPUs (AMD EPYC), summing to 18 min.", "r²SCAN+U search for the lowest filling of the orbitals, 3 runs (22 atoms, spin-polarised, light settings): from 4.9 min (12 k-points) to 35 min (3×3×3 k-mesh) on 4 vCPUs (AMD EPYC), summing to 57 min.", "r²SCAN+U search for the lowest filling of the orbitals (44 atoms, 9 k-points, spin-polarised, light settings): 64 s on 16 vCPUs (AMD EPYC).", "r²SCAN+U relaxation, 5 runs (spin-polarised): from 49 s (22 atoms, 36 k-points, 5 steps) to 3.5 min (44 atoms, 64 k-points, 2 steps) on 16 vCPUs (AMD EPYC), summing to 7.6 min.", "r²SCAN+U single point with band energies, 2 runs (44 atoms, 64 k-points, spin-polarised): 4.6 min (bands at 24 k-points) and 5.7 min (bands at 81 k-points) on 16 vCPUs (AMD EPYC).", "Together these used 15 vCPU-hours."]}}